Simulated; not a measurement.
{"formula": "In6TeO12", "space_group": "R-3", "property": "Seebeck coefficient against doping and temperature", "of": {"carriers": "electrons"}, "method": {"name": "Boltzmann equation at a constant relaxation time, on r²SCAN's bands with spin–orbit coupling", "program": "The DFT code and BoltzTraP2 26.3.1"}, "notes": ["BoltzTraP2 interpolated the bands from 131 k-points that symmetry leaves distinct, and misses further points near the edges by about 3 meV.", "Each mass is that of one parabolic band with as many electrons and the same conductivity or Seebeck coefficient.", "The values without an axis are for grains of all orientations side by side.", "While one sign of carrier conducts, the coefficient depends on how the relaxation time changes with energy, and not on its length. The second set of values has scattering in proportion to the density of states, which in doped crystals missed measurements by more, nearly always falling short, and sometimes had the wrong sign.", "The highest power factor is sought among the dopings of 10¹⁷ to 10²¹ per cm³ that give the coefficient the carriers' own sign, and leave the Fermi level within 0.5 eV of the gap.", "Doping only moves the Fermi level in the static crystal's bands, which is crude at 10²¹ per cm³. Phonon drag and polarons are left out, and whether the crystal can be so doped or so heated isn't calculated.", "The remaining notes are on the crystal's structure and ground state.", "The gap of an oxide of Zn, Cd, In or tetravalent Sn in r²SCAN is often half the real one."], "caution": "Some of these results are doubtful; see the notes after them.", "structure": {"cell": {"a": 9.479, "c": 9.016}, "sites": [["In", "18f", 0.0361, 0.2507, 0.6447], ["Te", "3a", 0, 0, 0], ["O", "18f", 0.0221, 0.2207, 0.3962], ["O", "18f", 0.0272, 0.1839, 0.8842]], "relaxed_in": "r²SCAN", "starting_structure": "a calculated one from the Materials Project"}, "values": {"net_doping_per_cm3": [1e+18, 1e+19, 1e+20, 1e+21], "seebeck_coefficient_microvolt_per_K": {"300 K": [-296, -122, -32, null], "600 K": [-386, -197, -63, null], "900 K": [-440, -247, -92, null]}, "seebeck_coefficient_with_scattering_by_density_of_states_microvolt_per_K": {"300 K": [-247, -86, -16, null], "600 K": [-335, -151, -33, null], "900 K": [-386, -196, -52, null]}, "seebeck_coefficient_by_axis_microvolt_per_K": {"a": {"300 K": [-296, -122, -32, null], "600 K": [-386, -197, -63, null], "900 K": [-440, -247, -92, null]}, "c": {"300 K": [-295, -122, -32, null], "600 K": [-385, -197, -63, null], "900 K": [-440, -247, -91, null]}}, "conductivity_over_relaxation_time_1e18_per_ohm_m_s": {"300 K": [0.13, 1.3, 11, null], "600 K": [0.12, 1.2, 11, null], "900 K": [0.12, 1.2, 10, null]}, "conductivity_over_relaxation_time_by_axis_1e18_per_ohm_m_s": {"a": {"300 K": [0.13, 1.3, 11, null], "600 K": [0.13, 1.2, 11, null], "900 K": [0.12, 1.2, 11, null]}, "c": {"300 K": [0.12, 1.2, 10, null], "600 K": [0.12, 1.2, 10, null], "900 K": [0.11, 1.1, 10, null]}}, "fermi_level_above_the_conduction_band_bottom_eV": {"300 K": [-0.02, 0.07, 0.33, null], "600 K": [-0.1, 0.04, 0.33, null], "900 K": [-0.2, -0.01, 0.31, null]}, "conductivity_mass_in_electron_masses": {"300 K": [0.22, 0.22, 0.26, null], "600 K": [0.23, 0.23, 0.26, null], "900 K": [0.24, 0.24, 0.27, null]}, "seebeck_mass_in_electron_masses": {"300 K": [0.21, 0.21, 0.23, null], "600 K": [0.22, 0.22, 0.23, null], "900 K": [0.22, 0.22, 0.23, null]}, "highest_power_factor_over_relaxation_time_1e10_W_per_m_K2_s": {"300 K": 1.9, "600 K": 5.2, "900 K": 9.4}, "doping_at_that_power_factor_per_cm3": {"300 K": 9e+18, "600 K": 2e+19, "900 K": 5e+19}, "seebeck_coefficient_at_that_power_factor_microvolt_per_K": {"300 K": -130, "600 K": -135, "900 K": -135}, "gap_of_these_bands_eV": 1.92}, "ground_state": {"method": "r²SCAN", "program": "dft", "energy_above_hull_meV_per_atom": 4, "magnetic_order": "none"}, "notes_on_the_results": {"notes": ["The bands have a gap of 1.92 eV, against a gap of 1.92 eV without spin–orbit coupling.", "Within 0.3 eV of their bottom, the conduction bands have minima at Γ (one valley).", "A null Seebeck coefficient at one doping is where the Fermi level would lie over 0.5 eV beyond the gap, which wasn't calculated."], "on_the_method": {"known_error": "In our only tests with gaps over 1 eV in r²SCAN, on three oxides and TiCoSb, whose gaps reach 2.2 eV, it fell short of all 14 measured coefficients, typically by a third."}}, "run_times": {"this_property": ["r²SCAN+SOC single point with band energies, 3 runs (19 atoms, 54 k-points): from 19 s (bands at 32 k-points) to 38 s (bands at 104 k-points) on 16 vCPUs (AMD EPYC), summing to 76 s.", "BoltzTraP2, band interpolation and Boltzmann transport (19 atoms, 15 bands, 131 irreducible k-points): 4 s on 4 vCPUs (Intel Xeon).", "BoltzTraP2, band interpolation and search for valleys (19 atoms, 15 bands, 131 irreducible k-points): 2 s on 4 vCPUs (Intel Xeon).", "Together these used 21 vCPU-minutes."]}}